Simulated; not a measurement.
{"formula": "Y3Rh2IrZn3", "space_group": "P-62m", "property": "relaxed structure and formation energy", "method": {"name": "r²SCAN", "program": "dft", "known_error": "On alloys and other crystals with few anions or none in our tests, it missed measured formation enthalpies by 0.05 eV per atom and volumes by 1.5% on average. Its competing phases and elements may have used any of our builds. Put on one zero, their energies agreed within 0.13 meV per atom in nine of ten, but about one magnetic run in fifty ended in another state."}, "notes": ["A learned potential took the relaxation's first steps, and DFT finished it. No distortion of lower symmetry was looked for, except any that an order of spins or orbitals brings, so the crystal may be unstable against one.", "The values with spin–orbit coupling rest on a further run, with no atom moved. All the others leave it out.", "The hull is built from a list of measured and predicted phases of these elements, in the same method. Most of those were relaxed by a learned potential and then loosely by DFT, which in a few left the potential's cell as it was.", "In our tests the cohesive energies of 22 transition metals missed by 0.4 eV per atom on average, and a compound carries its elements' errors in proportion.", "The states at the Fermi level are averaged over about 0.1 eV.", "The formation energy is relative to hcp Y (ferromagnetic in r²SCAN, unlike the real metal; the moments lower that metal by about 40 meV per Y atom), fcc Rh, fcc Ir and hcp Zn.", "Our list of phases has no other structure of this formula, so none was compared."], "values": {"formation_energy_eV_per_atom": -0.725, "energy_above_hull_meV_per_atom": 27, "cohesive_energy_eV_per_atom": 4.59, "band_gap_eV": 0.0, "states_at_fermi_level_per_eV_per_atom": 0.47, "unenhanced_sommerfeld_coefficient_mJ_per_K2_per_mol_of_atoms": 1.11, "density_g_per_cm3": 8.44, "volume_Å3_per_atom": 18.81, "magnetic_order": "none", "formation_energy_with_spin_orbit_eV_per_atom": -0.717, "band_gap_with_spin_orbit_eV": 0.0, "states_at_fermi_level_with_spin_orbit_per_eV_per_atom": 0.5, "dimensions_of_bonding": 3, "is_polar": false, "nearest_neighbours_Å": {"Ir–Zn": 2.61, "Rh–Zn": 2.73, "Y–Ir": 2.88}, "neighbours": {"Y": "1 Ir at 2.88 Å, 4 Rh at 2.90 Å and 6 Zn (2 at 3.14 and 4 at 3.18 Å)", "Rh": "3 Zn at 2.73 Å and 6 Y at 2.90 Å", "Ir": "6 Zn at 2.61 Å and 3 Y at 2.88 Å", "Zn": "2 Ir at 2.61 Å, 2 Rh at 2.73 Å, 2 Zn at 2.99 Å and 6 Y (2 at 3.14 and 4 at 3.18 Å)"}, "shortest_distances_of_other_pairs_Å": {"Y–Y": 3.71, "Rh–Rh": 3.91, "Ir–Ir": 3.91}, "lowest_mixture_of_other_formulas": [{"formula": "YRhZn", "space_group": "Pnma", "share_of_atoms": 0.667, "formation_energy_eV_per_atom": -0.753, "structure_is_from": "the Materials Project"}, {"formula": "YIrZn", "space_group": "Pnma", "share_of_atoms": 0.333, "formation_energy_eV_per_atom": -0.75, "structure_is_by_analogy": true}], "energy_above_that_mixture_meV_per_atom": 27}, "structure": {"cell": {"a": 7.069, "c": 3.913}, "sites": [["Y", "3f", 0.4078, 0, 0], ["Rh", "2d", "1/3", "2/3", 0.5], ["Ir", "1a", 0, 0, 0], ["Zn", "3g", 0.756, 0, 0.5]], "relaxed_in": "r²SCAN", "before_relaxation": {"source": "a calculated one from the Open Quantum Materials Database", "space_group": "P-62m", "cell": {"a": 7.11, "c": 3.948}, "sites": [["Y", "3f", 0.4065, 0, 0], ["Rh", "2d", "1/3", "2/3", 0.5], ["Ir", "1a", 0, 0, 0], ["Zn", "3g", 0.7539, 0, 0.5]]}}, "notes_on_the_results": {"notes": ["No lower state came from starting with parallel or opposed spins."]}, "run_times": {"relaxation_and_ground_state": ["The learned potential PET-MAD, first guess at the structure, which DFT may not use (9 atoms): 10 s on 4 vCPUs (AMD EPYC).", "r²SCAN single point, 11 runs: from 8 s (9 atoms, 225 k-points, light settings) to 35 s (18 atoms, 5×5×5 k-mesh, spin-polarised, light settings) on 4 vCPUs (AMD EPYC), summing to 3.0 min.", "r²SCAN single point (18 atoms, 162 k-points, spin-polarised, light settings): 25 s on 16 vCPUs (AMD EPYC).", "r²SCAN relaxation (9 atoms, 270 k-points, 5 steps): 23 s on 4 vCPUs (AMD EPYC).", "r²SCAN relaxation (9 atoms, 637 k-points, 5 steps): 13 s on 16 vCPUs (AMD EPYC).", "r²SCAN single point with band energies (9 atoms, 360 k-points, bands at 144 k-points): 13 s on 16 vCPUs (AMD EPYC).", "r²SCAN single point with density of states (9 atoms, 128 k-points, 1,024-point k-mesh for the density of states): 19 s on 4 vCPUs (AMD EPYC).", "r²SCAN+SOC single point with density of states (9 atoms, 128 k-points, 1,024-point k-mesh for the density of states): 22 s on 16 vCPUs (AMD EPYC).", "Together these used 35 vCPU-minutes."]}}